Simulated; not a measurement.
{"formula": "CoRhSi", "space_group": "Cmcm", "property": "electric field gradients and quadrupole couplings", "method": {"name": "r²SCAN", "program": "dft", "known_error": "In our tests on 74 crystals, none a known magnet or with a U, 83 quadrupole couplings lay typically 10% from the measured ones, but small ones can be far off, and in four salts with nearly degenerate d orbitals Fe's Mössbauer splittings were mostly 1.6 to 3 times too large."}, "notes": ["The gradients are for atoms at rest. Vzz is the tensor's principal value of largest size. A coupling is the size of eQVzz/h, for the isotope's tabulated quadrupole moment Q (Stone, IAEA, INDC(NDS)-0833, 2021).", "The gradients are those of the magnetic state, whose order, uneven filling of the orbitals or slight distortion can give a site a gradient or an asymmetry that the structure's symmetry forbids. Where it makes a site's atoms differ, the largest is given. An NQR line leaves out the hyperfine field of that order, which would split it.", "The remaining notes are on the crystal's structure and ground state.", "r²SCAN puts the magnetic metals Cr, Fe and Co too low in energy beside many of their compounds, so one that has been made can seem unstable, most of all where that element is among its competing phases.", "r²SCAN can give a metal moments that are too large, or that the real one lacks, and can choose the wrong order."], "caution": "Some of these results are doubtful; see the notes after them.", "values": {"sites": {"Co": {"Vzz_1e21_V_per_m2": 1.81, "asymmetry": 0.05, "Vzz_axis": "at 66° to its shortest bond (to Si)", "isotope": "59Co", "quadrupole_coupling_size_MHz": 18.3, "highest_NQR_line_MHz": 3.93}, "Rh": {"Vzz_1e21_V_per_m2": -4.49, "asymmetry": 0.94}, "Si": {"Vzz_1e21_V_per_m2": -2.6, "asymmetry": 0.32}}}, "structure": {"cell": {"a": 3.736, "b": 8.215, "c": 4.745}, "sites": [["Co", "4a", 0, 0, 0], ["Rh", "4c", 0, 0.297, 0.25], ["Si", "4c", 0, 0.6064, 0.25]], "relaxed_in": "r²SCAN", "starting_structure": "a calculated one from the Alexandria database"}, "ground_state": {"method": "r²SCAN", "program": "dft", "energy_above_hull_meV_per_atom": 35, "magnetic_order": "antiferromagnetic"}, "notes_on_the_results": {"notes": ["Among the atoms of Co, Vzz lies along 2 different directions.", "By Löwdin's projections, Co's d orbitals hold 7.85 electrons, and dxy + dx²−y² − (dxz + dyz)/2 − dz² is +0.04, with z along the axis of Vzz. These counts move charge from anions to cations, so they compare only between sites with like neighbours, and to about 0.03 electron. A positive imbalance makes Vzz more positive, but uneven p orbitals, which aren't counted, often outweigh it.", "At Rh and Si, a coarser mesh of k-points may change the gradient by up to a quarter, or by 0.04 × 10²¹ V/m² where it is small.", "Where the asymmetry is near 1, Vzz's sign and axis say little.", "The remaining notes are on the crystal's structure and ground state.", "The crystal's relaxation moved far from the starting structure.", "The crystal's relaxation began in space group Pnma with 12 atoms in the primitive cell, and ended within 0.03 Å of the higher symmetry of space group Cmcm."]}, "run_times": {"this_property": ["r²SCAN single point with electric field gradients, 2 runs (24 atoms, spin-polarised): 2.1 min (288 k-points) and 3.7 min (672 k-points) on 16 vCPUs (Intel Xeon).", "r²SCAN single point (24 atoms, 320 k-points, spin-polarised): 7.4 min on 16 vCPUs (Intel Xeon).", "Together these used 3.5 vCPU-hours."]}}